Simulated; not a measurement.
{"formula": "RbSeH", "space_group": "P2_1/m", "property": "band gap", "method": {"name": "HSE06, without phonons or spin–orbit coupling, but for the values that name the coupling", "program": "dft", "known_error": "In our tests on 150 semiconductors to which it gave 1 to 4 eV, HSE06 missed the measured gap by 0.3 eV on average, and was up to about 1 eV too narrow in ionic ones."}, "notes": ["The change that spin–orbit coupling makes to the gap is from HSE06 made self-consistent with it.", "In our tests on 16 gaps under 4 eV, HSE06 with the coupling was 0.2 eV narrower than measured on average, and it can be 1 eV narrower in an ionic crystal."], "values": {"band_gap_eV": 3.69, "gap_type": "direct", "valence_top_at": "Γ", "conduction_bottom_at": "Γ", "least_direct_gap_eV": 3.69, "band_gap_with_spin_orbit_eV": 3.57, "least_direct_gap_with_spin_orbit_eV": 3.57}, "structure": {"cell": {"a": 4.576, "b": 5.372, "c": 7.053, "beta": 102.83}, "sites": [["Rb", "2e", 0.2475, 0.25, 0.2557], ["H", "2e", 0.5398, 0.25, 0.8918], ["Se", "2e", 0.248, 0.25, 0.7527]], "relaxed_in": "r²SCAN+rVV10", "starting_structure": "a calculated one, made by putting other elements into a structure from the Materials Project or the Crystallography Open Database and relaxing it with the learned potential PET-OMat"}, "ground_state": {"method": "r²SCAN+rVV10", "program": "dft", "energy_above_hull_meV_per_atom": 14, "band_gap_eV": 3.12, "magnetic_order": "none"}, "notes_on_the_results": {"notes": ["The remaining notes are on the crystal's structure and ground state.", "The crystal lies 14 meV per atom above another structure of this formula, one from our own calculations in space group I4/m."]}, "run_times": {"this_property": ["HSE06 single point with band energies (6 atoms, 30 k-points, bands at 7 k-points): 8 s on 16 vCPUs (AMD EPYC).", "r²SCAN+SOC single point with band energies (6 atoms, 36 k-points, with a search for the band edges over many further k-points): 11 s on 16 vCPUs (Intel Xeon).", "HSE06+SOC single point (6 atoms, 30 k-points): 34 s on 16 vCPUs (Intel Xeon).", "r²SCAN single point, 2 runs (6 atoms): 6 s (60 k-points) and 12 s (240 k-points) on 4 vCPUs (Intel Xeon).", "r²SCAN single point with band energies, 2 runs (6 atoms, 60 k-points): 6 s (bands at 5 k-points) and 18 s (bands at 134 k-points) on 4 vCPUs (Intel Xeon).", "Together these used 17 vCPU-minutes."]}}